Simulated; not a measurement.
{"formula": "Cu6MnTaS8", "space_group": "P-4m2", "property": "magnetic ordering temperature, exchange couplings and magnons", "method": {"name": "r²SCAN fit to collinear orders' energies, with a classical Monte Carlo", "program": "The DFT code and UppASD 6.0.2", "known_error": "On insulators in our tests, it came within a quarter of the measured ordering temperature for 8 of 17, and was mostly too high."}, "notes": ["The couplings are from the energies of collinear orders, with the relaxed crystal held. 10 runs were made, in cells of up to 32 atoms. The k-meshes have 27 to 36 points.", "The Curie–Weiss temperature is much rougher than an ordering temperature, and can have the wrong sign where couplings compete.", "With the same couplings, quantum spins S would have mean-field and Curie–Weiss temperatures (S + 1)/S times as large as these classical ones.", "For Cr, Mn, Fe and Ni, r²SCAN's couplings are about 1.2 to 2.2 times too strong (judging by Alaei et al., arXiv:2504.15764). Classical spins order too low, which partly hides that in the temperature.", "The values leave out spin–orbit coupling.", "The remaining notes are on the crystal's structure and ground state.", "r²SCAN can choose the wrong magnetic order, or give one to a crystal that really has none."], "caution": "Some of these results are doubtful; see the notes after them.", "values": {"neel_temperature_K": null}, "structure": {"cell": {"a": 7.698, "c": 5.453}, "sites": [["Cu", "1a", 0, 0, 0], ["Cu", "1b", 0.5, 0.5, 0], ["Cu", "4i", 0.253, 0.253, 0.5], ["Mn", "1c", 0.5, 0.5, 0.5], ["Ta", "1d", 0, 0, 0.5], ["S", "4j", 0.245, 0, 0.2563], ["S", "4k", 0.27, 0.5, 0.268]], "relaxed_in": "r²SCAN", "starting_structure": "a calculated one, made by putting other elements into a structure from the Materials Project or the Crystallography Open Database and relaxing it with the learned potential PET-OMat"}, "ground_state": {"method": "r²SCAN", "program": "dft", "energy_above_hull_meV_per_atom": 19, "magnetic_order": "antiferromagnetic"}, "notes_on_the_results": {"notes": ["The fit is too poor for any of the figures below to be given as a value. Such a misfit comes from couplings of more than two spins, from orbitals that are filled differently in different orders, or from longer couplings than could be fitted.", "They are fitted to E = −Σ J e·e over pairs of unit vectors, so a positive J favours parallel spins. There are 2 couplings, out to 7.7 Å, which take in those of longer bonds. The fit misses the energies by 0.44 meV per spin, where those energies span 7.1 meV per spin. The spins are Mn 2.0 μB, by the orders' net moments.", "The chief couplings in meV, each with the first atom's number of such neighbours and how their spins lie: Mn–Mn +2.37 (2 at 5.45 Å, parallel), −0.59 (4 at 7.70 Å, opposed).", "All of one atom's couplings add up to: Mn +7.09 meV. In such a sum each counts as positive where it favours this order. In the model, parallel spins lie 2.4 meV per spin above this order, with the structure held.", "In the model this order is stable against every small turn, so no spiral, canting or other order lies lower.", "In a classical Monte Carlo (UppASD) it orders at 17 K, against 27 K in mean field. The Curie–Weiss temperature is +9.2 K for these classical spins.", "Magnons, by UppASD's linear spin-wave theory without anisotropy: their band is 12 meV wide, and long waves travel at 2.8 km/s in the fastest direction and 1.9 in the slowest.", "The remaining notes are on the crystal's structure and ground state.", "Without a U, the gap in r²SCAN of a compound with moments on an open d shell can be several times too narrow."]}, "run_times": {"this_property": ["r²SCAN single point, 10 runs (32 atoms, spin-polarised): from 16 s (3×3×3 k-mesh) to 33 s (36 k-points) on 16 vCPUs (AMD EPYC), summing to 3.8 min.", "UppASD, classical Heisenberg Monte Carlo temperature scan with the model's ground state and spin waves (2 spins and 6 couplings per cell, supercells of some thousands of spins): 22 s on 16 vCPUs (AMD EPYC).", "Together these used 66 vCPU-minutes."]}}